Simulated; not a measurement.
{"formula": "Rb2Zr(PO4)2", "space_group": "P-3", "property": "effective masses", "method": {"name": "r²SCAN without spin–orbit coupling or phonons, as the bare bands' conductivity masses, averaged over each edge's carriers at 300 K", "program": "The DFT code and BoltzTraP2 26.3.1"}, "notes": ["A carrier's mass is the harmonic mean over directions.", "The distance to the next band is the least at one k-point, among the states within 0.1 eV of the edge.", "Values are capped at 50 mₑ. A heavier mass is only rough, and the interpolation's noise can make it far too light.", "The remaining notes are on the crystal's structure and ground state.", "The gap in r²SCAN is typically 20 to 30% too narrow, by our tests."], "caution": "Some of these results are doubtful; see the notes after them.", "structure": {"cell": {"a": 5.303, "c": 9.234}, "sites": [["Rb", "2d", "1/3", "2/3", 0.3454], ["Zr", "1a", 0, 0, 0], ["P", "2d", "1/3", "2/3", 0.8116], ["O", "2d", "1/3", "2/3", 0.6479], ["O", "6g", 0.1117, 0.3608, 0.8695]], "relaxed_in": "r²SCAN", "starting_structure": "a calculated one, made by putting other elements into a structure from the Materials Project or the Crystallography Open Database and relaxing it with the learned potential PET-OMat"}, "values": {"electron_mass_mₑ": 3.2, "electron_masses_by_direction_mₑ": {"in the ab plane": 2.2, "along c": "over 50"}, "electron_density_of_states_mass_mₑ": 4.3, "effective_density_of_conduction_states_at_300_K_per_cm3": 2.2e+20, "conduction_bottom_at": "Γ", "distance_to_the_next_conduction_band_eV": 0.06, "hole_mass_mₑ": 14, "hole_masses_by_direction_mₑ": {"in the ab plane": 11, "along c": 27}, "hole_density_of_states_mass_mₑ": 20, "effective_density_of_valence_states_at_300_K_per_cm3": 2.2e+21, "valence_top_at": "A", "distance_to_the_next_valence_band_eV": 0.0}, "ground_state": {"method": "r²SCAN", "program": "dft", "energy_above_hull_meV_per_atom": 0, "magnetic_order": "none"}, "notes_on_the_results": {"notes": ["Electrons, whose edge lies at Γ: 2.18 mₑ in the ab plane and 150 along c, with a harmonic mean of 3.24. Their density-of-states mass, with all bands and valleys, is 4.31 mₑ. At the edge's own wavevector, the next band lies 0.15 eV higher. Among the states within 0.1 eV of the edge, that vertical distance falls to about 0.06 eV.", "Two bands meet at the valence top, to within 5 meV."], "on_the_method": {"known_error": "We have no test on bands as narrow as its electrons' and holes', whose masses depend strongly on the functional, and whose real carriers often hop as small polarons."}}, "run_times": {"this_property": ["r²SCAN single point with band energies (13 atoms, 48 k-points, bands at 52 k-points): 10 s on 4 vCPUs (Intel Xeon).", "r²SCAN single point with band energies, 4 runs (13 atoms, 48 k-points): from 7 s (bands at 75 k-points) to 16 s (bands at 290 k-points) on 16 vCPUs, summing to 49 s.", "BoltzTraP2, band interpolation and Boltzmann transport (13 atoms, 9 bands, 385 irreducible k-points): 8 s on 4 vCPUs (Intel Xeon).", "Together these used 14 vCPU-minutes."]}}